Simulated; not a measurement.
{"formula": "MgAu8Sn2", "space_group": "Immm", "property": "relaxed structure and formation energy", "method": {"name": "r²SCAN", "program": "dft", "known_error": "On alloys and other crystals with few anions or none in our tests, it missed measured formation enthalpies by 0.05 eV per atom and volumes by 1.5% on average. Its competing phases and elements may have used any of our builds. Put on one zero, their energies agreed within 0.13 meV per atom in nine of ten, but about one magnetic run in fifty ended in another state."}, "notes": ["A learned potential took the relaxation's first steps, and DFT finished it. No distortion of lower symmetry was looked for, except any that an order of spins or orbitals brings, so the crystal may be unstable against one.", "The values with spin–orbit coupling rest on a further run, with no atom moved. All the others leave it out.", "The hull is built from a list of measured and predicted phases of these elements, in the same method. Most of those were relaxed by a learned potential and then loosely by DFT, which in a few left the potential's cell as it was.", "In our tests the cohesive energies of 22 transition metals missed by 0.4 eV per atom on average, and a compound carries its elements' errors in proportion.", "The states at the Fermi level are averaged over about 0.1 eV.", "A label such as Au1 counts that element's sites, in the structure's order.", "The formation energy is relative to hcp Mg, fcc Au and grey Sn.", "Our list of phases has no other structure of this formula, so none was compared.", "r²SCAN puts grey tin, the reference for Sn, about 0.1 eV per atom too far below white tin, the metal (against the real difference in Mehl et al., arXiv:2010.07168). So a metal's formation energy can be about 0.1 eV too high for each Sn atom, as our fit to measured intermetallics also finds, with a wide scatter. That changes its energy above the hull only where elemental Sn is a competing phase."], "values": {"formation_energy_eV_per_atom": -0.157, "energy_above_hull_meV_per_atom": 43, "cohesive_energy_eV_per_atom": 3.39, "band_gap_eV": 0.0, "states_at_fermi_level_per_eV_per_atom": 0.28, "unenhanced_sommerfeld_coefficient_mJ_per_K2_per_mol_of_atoms": 0.67, "density_g_per_cm3": 14.4, "volume_Å3_per_atom": 19.27, "magnetic_order": "none", "formation_energy_with_spin_orbit_eV_per_atom": -0.157, "band_gap_with_spin_orbit_eV": 0.0, "states_at_fermi_level_with_spin_orbit_per_eV_per_atom": 0.29, "dimensions_of_bonding": 3, "is_polar": false, "nearest_neighbours_Å": {"Au–Au": 2.84, "Mg–Au": 2.86, "Au–Sn": 2.88}, "neighbours": {"Mg": "12 Au (4 at 2.86, 4 at 2.90 and 4 at 2.92 Å) [cuboctahedron]", "Au1": "6 Au (4 at 2.84 and 2 at 2.91 Å), 2 Mg at 2.86 Å and 2 Sn at 2.88 Å", "Au2": "8 Au (2 at 2.91 and 6 at 2.95 Å), 2 Mg at 2.92 Å and 2 Sn at 3.00 Å [cuboctahedron]", "Au3": "7 Au (2 at 2.84, 3 at 2.95 and 2 at 2.97 Å), 1 Mg at 2.90 Å and 3 Sn (2 at 2.95 and 1 at 3.15 Å)", "Sn": "10 Au at 2.88 to 3.15 Å and 1 Sn at 3.61 Å"}, "lowest_mixture_of_other_formulas": [{"formula": "Mg2Au9", "space_group": "C2/m", "share_of_atoms": 0.364, "formation_energy_eV_per_atom": -0.304, "structure_is_by_analogy": true}, {"formula": "AuSn", "space_group": "P6_3/mmc", "share_of_atoms": 0.364, "formation_energy_eV_per_atom": -0.13, "structure_is_from": "the Materials Project"}, {"formula": "MgAu10", "space_group": "C2/m", "share_of_atoms": 0.273, "formation_energy_eV_per_atom": -0.155, "structure_is_by_analogy": true}], "energy_above_that_mixture_meV_per_atom": 43}, "structure": {"cell": {"a": 4.07, "b": 8.527, "c": 12.214}, "sites": [["Mg", "2a", 0, 0, 0], ["Au", "4h", 0, 0.2638, 0.5], ["Au", "4j", 0.5, 0, 0.1716], ["Au", "8l", 0, 0.2496, 0.1616], ["Sn", "4i", 0, 0, 0.3522]], "relaxed_in": "r²SCAN", "before_relaxation": {"source": "a calculated one from the Alexandria database", "space_group": "Immm", "cell": {"a": 4.173, "b": 8.471, "c": 12.381}, "sites": [["Mg", "2a", 0, 0, 0], ["Au", "4h", 0, 0.2642, 0.5], ["Au", "4j", 0.5, 0, 0.1721], ["Au", "8l", 0, 0.249, 0.1607], ["Sn", "4i", 0, 0, 0.3504]]}}, "notes_on_the_results": {"notes": ["The relaxed crystal is itself among the listed phases, one from Alexandria.", "No lower state came from starting with parallel spins."]}, "run_times": {"relaxation_and_ground_state": ["The learned potential PET-MAD, first guess at the structure, which DFT may not use (11 atoms): 16 s on 4 vCPUs (Intel Xeon).", "r²SCAN single point, 5 runs (11 atoms): from 8 s (144 k-points, light settings) to 53 s (144 k-points, spin-polarised, light settings) on 4 vCPUs, summing to 1.9 min.", "r²SCAN relaxation, 2 runs (11 atoms, 6 steps): 30 s (189 k-points) and 58 s (384 k-points) on 4 vCPUs (Intel Xeon 6975P-C).", "r²SCAN single point with band energies (11 atoms, 288 k-points, bands at 193 k-points): 31 s on 4 vCPUs (AMD EPYC 9R45).", "r²SCAN single point with density of states (11 atoms, 128 k-points, 1,024-point k-mesh for the density of states): 12 s on 16 vCPUs (Intel Xeon).", "r²SCAN+SOC single point with density of states (11 atoms, 128 k-points, 1,024-point k-mesh for the density of states): 36 s on 16 vCPUs (AMD EPYC).", "Together these used 29 vCPU-minutes."]}}